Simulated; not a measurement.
{"formula": "CsAgGa2Br8", "space_group": "P-3", "property": "spin–orbit splittings at the band edges", "method": {"name": "r²SCAN with spin–orbit coupling", "program": "dft", "known_error": "In our tests on 11 semiconductors with no atom heavier than tellurium, r²SCAN's split-off energies were typically 5% under the measured ones (in Carrier and Wei, arXiv:cond-mat/0403409), while its gaps are usually too narrow, and its spin splittings have had only one test against measurement (Sakano et al., arXiv:1205.3005)."}, "notes": ["The bands, and so the gap, were made self-consistent with spin–orbit coupling, with no atom moved.", "The crystal has an inversion, which with time reversal keeps every level twofold, so no band's spins are split.", "The remaining notes are on the crystal's structure and ground state.", "r²SCAN+rVV10 puts Cu's and Ag's filled d levels too high, so such a compound's gap is typically 1 to 2 eV too narrow, and can close."], "values": {"r²SCAN_gap_without_the_coupling_eV": 2.95, "r²SCAN_gap_with_the_coupling_eV": 2.93, "valence_top_at": "M", "conduction_bottom_at": "Γ", "valence_spin_splitting_meV": 0, "valence_spin_splitting_coefficient_α_eV_Å": 0, "conduction_spin_splitting_meV": 0, "conduction_spin_splitting_coefficient_α_eV_Å": 0}, "structure": {"cell": {"a": 6.722, "c": 9.651}, "sites": [["Cs", "1a", 0, 0, 0], ["Ag", "1b", 0, 0, 0.5], ["Ga", "2d", "1/3", "2/3", 0.2506], ["Br", "2d", "1/3", "2/3", 0.0085], ["Br", "6g", -0.0035, 0.3395, 0.3251]], "relaxed_in": "r²SCAN+rVV10", "starting_structure": "a calculated one from the Alexandria database"}, "ground_state": {"method": "r²SCAN+rVV10", "program": "dft", "energy_above_hull_meV_per_atom": 0, "magnetic_order": "none"}, "notes_on_the_results": {"notes": ["Without the coupling, neither edge is a threefold level that lies clear of the other bands, so no split-off energy is given."]}, "run_times": {"this_property": ["r²SCAN single point, 2 runs (12 atoms): 8 s (24 k-points) and 35 s (150 k-points) on 4 vCPUs (Intel Xeon).", "r²SCAN single point with band energies, 2 runs (12 atoms, 24 k-points): 15 s (bands at 31 k-points) and 19 s (bands at 10 k-points) on 4 vCPUs (Intel Xeon).", "r²SCAN+SOC single point with band energies (12 atoms, 24 k-points, with a search for the band edges over many further k-points): 16 s on 16 vCPUs (Intel Xeon).", "Together these used 9.4 vCPU-minutes."]}}